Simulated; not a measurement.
{"formula": "BaHo2Te4", "space_group": "Pnma", "property": "effective masses", "method": {"name": "r²SCAN+rVV10 without spin–orbit coupling or phonons, as the bare bands' conductivity masses, averaged over each edge's carriers at 300 K", "program": "Our DFT code and BoltzTraP2 26.3.1", "known_error": "We have no test with 4f electrons in the core, and in our tests against HSE06 with spin–orbit coupling, r²SCAN's mean masses were 8% off for the electrons of 12 semiconductors and 13% off for the holes of nine, which were mostly too light."}, "notes": ["A carrier's mass is the harmonic mean over directions.", "The distance to the next band is the least at one k-point, among the states within 0.1 eV of the edge.", "Spin–orbit coupling on its heavy atoms can change the masses markedly.", "Real 4f levels, which are left out, can lie within the gap, and then take the place of a band edge.", "The remaining notes are on the crystal's structure and ground state.", "Ho is calculated as trivalent, with its 4f electrons held in the core, so their moment and levels are left out. Its PAW file is pslibrary's, regenerated with an added f projector that was set by agreement with VASP.", "Without spin–orbit coupling, a narrow gap in r²SCAN+rVV10 of a compound of Sb, Te, Hg or Tl can be too wide as well as too narrow.", "With spin–orbit coupling a gap in r²SCAN+rVV10 is usually too narrow, so it needn't be nearer the real one than the gap without.", "The ground state's values with spin–orbit coupling are our DFT code's without it, plus the changes that VASP finds in r²SCAN, since our DFT code can't add it with our PAW files that hold 4f electrons in the core."], "caution": "The crystal's structure or ground state is in some doubt; see the notes after the results.", "values": {"electron_mass_mₑ": 0.42, "electron_masses_by_direction_mₑ": {"along b": 0.22, "along c": 0.59, "along a": 1.0}, "electron_density_of_states_mass_mₑ": 0.5, "effective_density_of_conduction_states_at_300_K_per_cm3": 8.8e+18, "conduction_bottom_at": "Γ", "distance_to_the_next_conduction_band_eV": 0.22, "hole_mass_mₑ": 0.5, "hole_masses_by_direction_mₑ": {"along a": 0.24, "along c": 0.91, "along b": 1.5}, "hole_density_of_states_mass_mₑ": 0.79, "effective_density_of_valence_states_at_300_K_per_cm3": 1.8e+19, "valence_top_at": "Γ", "distance_to_the_next_valence_band_eV": 0.07}, "structure": {"cell": {"a": 13.659, "b": 4.43, "c": 16.109}, "sites": [["Ba", "4c", 0.2382, 0.25, 0.17], ["Ho", "4c", 0.0584, 0.25, 0.3906], ["Ho", "4c", 0.0814, 0.25, 0.9037], ["Te", "4c", 0.0912, 0.25, 0.5761], ["Te", "4c", 0.2958, 0.25, 0.8407], ["Te", "4c", 0.3731, 0.25, 0.529], ["Te", "4c", 0.4723, 0.25, 0.284]], "relaxed_in": "r²SCAN+rVV10", "starting_structure": "a measured one from the Crystallography Open Database"}, "ground_state": {"method": "r²SCAN+rVV10", "program": "our DFT code", "energy_above_hull_meV_per_atom": 0, "magnetic_order_without_4f_moments": "none"}, "notes_on_the_results": {"notes": ["The remaining notes are on the crystal's structure and ground state.", "The ground state's band edges weren't searched for again with spin–orbit coupling, so its gap with that may be too wide."]}, "run_times": {"this_property": ["Our DFT code, r²SCAN+rVV10 single point with band energies, 6 runs (28 atoms, 12 k-points): from 27 s (bands at 20 k-points) to 5.0 min (bands at 320 k-points) on 16 vCPUs (AMD EPYC), summing to 14 min.", "Our DFT code, r²SCAN+rVV10 single point with band energies (28 atoms, 12 k-points, bands at 1 k-point): 37 s on 4 vCPUs (AMD EPYC).", "BoltzTraP2, band interpolation and Boltzmann transport (28 atoms, 10 bands, 475 irreducible k-points): 7 s on 4 vCPUs (AMD EPYC).", "Together these used 3.8 vCPU-hours."]}}